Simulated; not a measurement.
{"formula": "AuGaSn", "space_group": "P-1", "property": "band gap", "method": {"name": "HSE06, without phonons or spin–orbit coupling", "program": "dft", "known_error": "In our tests HSE06 closed several narrow gaps, of up to 0.3 eV, and an optical one of 0.75 eV. A zero can also be false where the real crystal has a lower symmetry."}, "notes": ["The remaining notes are on the crystal's structure and ground state.", "r²SCAN puts grey tin, the reference for Sn, about 0.1 eV per atom too far below white tin, the metal (against the real difference in Mehl et al., arXiv:2010.07168). So a metal's formation energy can be about 0.1 eV too high for each Sn atom, as our fit to measured intermetallics also finds, with a wide scatter. That changes its energy above the hull only where elemental Sn is a competing phase."], "caution": "The crystal's structure or ground state is in some doubt; see the notes after the results.", "structure": {"cell": {"a": 4.432, "b": 5.046, "c": 6.489, "alpha": 71.03, "beta": 71.57, "gamma": 86.68}, "sites": [["Au", "2i", 0.2069, 0.1499, 0.2681], ["Ga", "2i", 0.391, 0.7182, 0.5487], ["Sn", "2i", 0.1837, 0.7305, 0.0603]], "relaxed_in": "r²SCAN", "starting_structure": "a calculated one from the Alexandria database"}, "values": {"band_gap_eV": 0.0, "band_gap_with_spin_orbit_eV": null}, "ground_state": {"method": "r²SCAN", "program": "dft", "energy_above_hull_meV_per_atom": 66, "band_gap_eV": 0.0, "band_gap_with_spin_orbit_eV": 0.0, "magnetic_order": "none"}, "notes_on_the_results": {"notes": ["HSE06 with spin–orbit coupling wasn't run, since so plain a metal would have no gap with it either.", "The remaining notes are on the crystal's structure and ground state.", "Another structure of this formula, one from Alexandria in space group P4/nmm, lies 15 meV per atom below the crystal."]}, "run_times": {"this_property": ["HSE06 single point with band energies (6 atoms, 128 k-points, bands at 11 k-points): 23 s on 16 vCPUs (AMD EPYC)."]}}